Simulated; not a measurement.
{"formula": "YCoNiSi2", "space_group": "I-4m2", "property": "relaxed structure and formation energy", "method": {"name": "r²SCAN", "program": "dft", "known_error": "On magnetic metals in our tests, it missed measured formation enthalpies by 0.08 eV per atom and volumes by 2% on average. Its competing phases and elements may have used any of our builds. Put on one zero, their energies agreed within 0.13 meV per atom in nine of ten, but about one magnetic run in fifty ended in another state."}, "notes": ["A learned potential took the relaxation's first steps, and DFT finished it. No distortion of lower symmetry was looked for, except any that an order of spins or orbitals brings, so the crystal may be unstable against one.", "The hull is built from a list of measured and predicted phases of these elements, in the same method. Most of those were relaxed by a learned potential and then loosely by DFT, which in a few left the potential's cell as it was.", "In our tests the cohesive energies of 22 transition metals missed by 0.4 eV per atom on average, and a compound carries its elements' errors in proportion.", "The states at the Fermi level are averaged over about 0.1 eV.", "Our list of phases has no other structure of this formula, so none was compared.", "r²SCAN puts the magnetic metals Cr, Fe and Co too low in energy beside many of their compounds, so one that has been made can seem unstable, most of all where that element is among its competing phases. In our tests, the formation energies of CoSb, Co₂P, Zr₂Co, HfCo₂, FeGe, FeSi and Cr₃Si lay about 0.1 to 0.2 eV per atom above measured ones, but those of Pt's alloys with Cr or Fe (CrPt₃, FePt, FePt₃ and Fe₃Pt) lay about as far below.", "r²SCAN can give a metal moments that are too large, or that the real one lacks, and can choose the wrong order."], "structure": {"cell": {"a": 3.932, "c": 9.558}, "sites": [["Y", "2a", 0, 0, 0], ["Co", "2c", 0, 0.5, 0.25], ["Ni", "2d", 0, 0.5, 0.75], ["Si", "4e", 0, 0, 0.3715]], "relaxed_in": "r²SCAN", "before_relaxation": {"source": "a calculated one from the Alexandria database", "space_group": "I-4m2", "cell": {"a": 3.927, "c": 9.692}, "sites": [["Y", "2a", 0, 0, 0], ["Co", "2c", 0, 0.5, 0.25], ["Ni", "2d", 0, 0.5, 0.75], ["Si", "4e", 0, 0, 0.3731]]}}, "values": {"formation_energy_eV_per_atom": -0.825, "energy_above_hull_meV_per_atom": 0, "cohesive_energy_eV_per_atom": 5.39, "band_gap_eV": 0.0, "states_at_fermi_level_per_eV_per_atom": 0.38, "unenhanced_sommerfeld_coefficient_mJ_per_K2_per_mol_of_atoms": 0.9, "density_g_per_cm3": 5.9, "volume_Å3_per_atom": 14.78, "magnetic_order": "ferromagnetic", "kind_of_order_is_decided_in_this_method": true, "net_moment_μB_per_formula_unit": 1.32, "dimensions_of_bonding": 3, "is_polar": false, "nearest_neighbours_Å": {"Co–Si": 2.28, "Ni–Si": 2.28, "Y–Si": 3.04}, "neighbours": {"Y": "8 Si at 3.04 Å, 4 Co at 3.09 Å and 4 Ni at 3.09 Å [2 more Si at 3.55 Å]", "Co": "4 Si at 2.28 Å, 4 Ni at 2.78 Å and 4 Y at 3.09 Å", "Ni": "4 Si at 2.28 Å, 4 Co at 2.78 Å and 4 Y at 3.09 Å", "Si": "2 Co at 2.28 Å, 2 Ni at 2.28 Å, 1 Si at 2.46 Å and 4 Y at 3.04 Å [1 more Y at 3.55 Å]"}, "shortest_distances_of_other_pairs_Å": {"Y–Y": 3.93, "Co–Co": 3.93, "Ni–Ni": 3.93}, "lowest_mixture_of_other_formulas": [{"formula": "YCo2Si2", "space_group": "I4/mmm", "share_of_atoms": 0.5, "formation_energy_eV_per_atom": -0.76, "structure_is_from": "the Materials Project"}, {"formula": "YNi2Si2", "space_group": "I4/mmm", "share_of_atoms": 0.5, "formation_energy_eV_per_atom": -0.873, "structure_is_from": "the Materials Project"}], "energy_above_that_mixture_meV_per_atom": -8}, "notes_on_the_results": {"notes": ["The formation energy is relative to hcp Y (ferromagnetic in r²SCAN, unlike the real metal; the moments lower that metal by about 40 meV per Y atom), ferromagnetic fcc Co (lower in r²SCAN than its usual form), ferromagnetic fcc Ni and diamond Si."]}, "run_times": {"relaxation_and_ground_state": ["The learned potential PET-OMat, first guess at the structure, which DFT may not use (5 atoms): 11 s on 4 vCPUs (AMD EPYC).", "r²SCAN single point, 7 runs: from 7 s (5 atoms, 576 k-points, light settings) to 28 s (5 atoms, 1,568 k-points, spin-polarised) on 4 vCPUs (AMD EPYC), summing to 2.0 min.", "r²SCAN single point, 4 runs (spin-polarised): from 11 s (10 atoms, 288 k-points, light settings) to 38 s (20 atoms, 392 k-points) on 16 vCPUs (AMD EPYC), summing to 84 s.", "r²SCAN relaxation (5 atoms, 512 k-points, spin-polarised, 6 steps): 25 s on 4 vCPUs (AMD EPYC).", "r²SCAN relaxation, 4 runs (spin-polarised): from 12 s (5 atoms, 1,200 k-points, 5 steps) to 61 s (20 atoms, 392 k-points, 4 steps) on 16 vCPUs (AMD EPYC), summing to 1.8 min.", "r²SCAN single point with band energies (5 atoms, 1,568 k-points, bands at 284 k-points, spin-polarised): 20 s on 16 vCPUs (AMD EPYC).", "Together these used 68 vCPU-minutes."]}}